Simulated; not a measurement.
{"step": "Ni(iPr-amd)2* → Ni(CH3CH(CH2)NC(CH3)NCH(CH3)CH3)(iPr-amd)* + H*", "covered_by": "CH3*, 4 in the cell, or 2.4 a nm²", "abbreviations": {"iPr-amd": "N,N'-diisopropylacetamidinate, C8H17N2"}, "face": "NiAl(110)", "about": "Part of a network of reactions for the thermal atomic layer deposition of NiAl on itself. The slab was cut from the crystal at rev-vdW-DF2's lattice (a = 2.881 Å), and is 6.2 Å thick, with its lowest 50% of atoms held and Al and Ni outermost. In rev-vdW-DF2 it had the lowest surface energy of 8 endings of 5 low-index faces that aren't polar, each in its smallest cell, at chemical potentials midway between those of the film's equilibria with its two neighbouring solids. In rev-vdW-DF2's tests of this slab with Cl, CO and an adatom, a finer k-mesh than the energies' moved an energy of adsorption by up to 0.02 eV (1.2%), a wider cell (where the site was the same) by 0.01 eV (1.1%), and more held layers by 0.04 eV (2.9%), where the percentages are of those energies' mean size.", "method": "Plane-wave PAW DFT in our DFT code. rev-vdW-DF2 made the structures and vibrations, from starts that learned potentials proposed, and r²SCAN+rVV10, optB88-vdW and RPBE are single points on those structures. optB88-vdW is close kin to rev-vdW-DF2, so their agreement shows little. RPBE has no dispersion, so it binds large fragments too weakly, to the slab and to each other. A star marks what is adsorbed. Energies are electronic, with no zero-point energy unless they say so. PET-MAD ran with D3 dispersion. The slab is Al56Ni56, with its lowest 56 atoms held, in a cell of 1.64 nm² by 25 Å, with a dipole correction. Its k-mesh is 2×2 shifted for structures and 3×3 for energies, which are extrapolated from a Gaussian smearing of 0.2 eV. Each energy had a search for lower electronic states. rev-vdW-DF2's also tested for a magnet, and the other methods have spin only where it found one. In a bond or a structure the slab's atoms are marked (s) and the layer's (l), and z is from the slab's highest atom under the layer alone. Atoms count as bonded within 1.22 times the sum of their covalent radii plus 0.1 Å, and hollows of different stacking aren't told apart. Wavenumbers are with the slab held still, so by the reduced mass the stretch of a bond to one of its atoms is too low, by up to about half where that atom is much the lighter. The layer is held still too, so the stretch of a heavy atom's bond to one of its light atoms can be several times too low. The layer's copies are spectators, and whatever the equation names is added to them. Every structure has that same count, which stay whole on the slab but are arranged anew, and its energy is taken against the layer alone, as its own search arranged it, which needn't be the lowest way. What is added can squeeze the spectators into the rest of a small cell, which can cost more than on a wide face at this coverage. Only a metal atom that is added, bare or in a complex, may bond to spectators, and not if one of its ligands is their like. Any other bond to one counts as another species, and so as another step. Whether such a layer would form, or last at a process's temperature, isn't tested here. Each reactant and product is at its lowest found, in a cell of its own with the whole layer. But Ni(iPr-amd)2* was sought by landing the free molecule, so a lower form may lie behind a barrier. A path may pass through such a form, and the values still count from the given one.", "the_layer_alone_in_rev-vdW-DF2": {"copies_by_their_bonds": {"C to 1 Al": 2, "C to 1 Al and 1 Ni": 2}}, "search": "The learned potential PET-MAD began 18 scans and 40 guesses with the bonds half made, tried tops in 112 further arrangements of the spectators, and refined the lowest. A further search put DFT's top on the clean face among the spectators. Another search began from a low pose of Ni(iPr-amd)2* that DFT had relaxed. DFT tried only the lowest few paths, and a lower one may exist. Moves between sites, of the spectators too, are taken to be faster than the step.", "known_errors": ["Against 15 barriers of small molecules on Ru, Rh, Ir and NiAl, derived from measurements (three are those of functionals that match molecular beams, one of them RPBE), the mean absolute error was 0.41 eV (46% of the mean size) in rev-vdW-DF2, 0.50 (55%) in r²SCAN+rVV10, 0.35 (39%) in optB88-vdW and 0.16 (18%) in RPBE. On average rev-vdW-DF2 put the 7 from the gas 0.56 eV (77%) too low, the 5 splittings on the surface 0.29 eV (31%) too low and the 3 recombinations 0.28 eV (22%) too high. In rev-vdW-DF2, 29 differences between them of over 0.2 eV (0.87 on average) were 58% off, and 86% had the right sign. So rev-vdW-DF2 missed our pass mark (0.2 eV and 25%, with differences under 50% off and 85% right in sign). RPBE met it. Trends between faces are barely tested. No measured case had a halogen, a precursor or a large ligand, or was on Mo or a silicide.", "In all 26 whole reactions that were checked against tabulated enthalpies (of metal halides, carbonyls and RuO₄), all four methods put the way from the gaseous precursor to the film too far uphill, by a mean 1.6 to 1.9 eV a molecule (47% to 57% of the mean size). Their spread doesn't show this error, and how it's shared among the steps is unknown.", "That check is of clean faces. Among spectators only two values were checked, water's binding among O on Ru and CO's barrier to burning among O on Rh (with 0.44 of a layer, against the measured 0.5), and the mean absolute error was 0.18 eV (20% of the mean size) in rev-vdW-DF2, 0.33 (37%) in r²SCAN+rVV10, 0.18 (21%) in optB88-vdW and 0.27 (30%) in RPBE. These are too few for a pass.", "A lower arrangement may exist. A fragment that is no step's reactant has seldom had such a start.", "Of 161 random states and tops on covered faces, a search twice as long from another seed found one lower by over 0.1 eV for 29 (18%), by 1.12 eV at most, and only a higher one for 25. It found one for 1 of the 2 that had none.", "In 14 random cases with no spin in the narrower cells, VASP's r²SCAN+rVV10 gave the saddles' heights over their two ends within 0.008 eV of this program's on average (1.0% of their mean size), and 0.04 eV at worst."], "outcome": "The top is a saddle that was converged on DFT's forces, with a negative curvature along its mode. DFT relaxations from its two sides gave the structures before and after it. Those could stop at 0.05 eV/Å, so either may be a shelf and no true minimum. It's the highest point of a path of several stages, not all of which DFT followed.", "top_above_the_reactants_eV": {"covered": {"rev-vdW-DF2": 1.05, "r²SCAN+rVV10": 1.08, "optB88-vdW": 1.11, "RPBE": 1.17, "range": "0.12 eV, 11% of their mean size (0.06 eV without RPBE)"}, "clean": {"rev-vdW-DF2": 0.97, "r²SCAN+rVV10": 0.77, "optB88-vdW": 1.09, "RPBE": 1.24}}, "top_above_the_free_molecule_eV": {"covered": {"rev-vdW-DF2": -1.39, "r²SCAN+rVV10": -1.48, "optB88-vdW": -1.61, "RPBE": 2.31, "range": "3.92 eV, 231% of their mean size (0.22 eV without RPBE)", "signs": "differ, but only by RPBE's"}, "clean": {"rev-vdW-DF2": -1.1, "r²SCAN+rVV10": -1.46, "optB88-vdW": -1.27, "RPBE": 2.24}}, "rise_of_the_top_from_the_clean_face_eV": {"rev-vdW-DF2": -0.29, "r²SCAN+rVV10": -0.02, "optB88-vdW": -0.34, "RPBE": 0.07, "range": "0.41 eV, 228% of their mean size (0.32 eV without RPBE)", "signs": "differ, but only by RPBE's"}, "rates": {"about": "By transition-state theory, at kT/h over the highest in free energy of the top and the two sides, with no tunnelling, diffusion or count of equivalent paths. Where two fragments meet, a constant is per site, and is to be multiplied by both coverages. The adsorbate's atoms vibrate harmonically on a rigid slab, with imaginary modes and those under 50 cm⁻¹ raised to that, which understates the entropy of what is loosely bound. They leave out the layer's own vibrations and the entropy of its arrangements. The products apart have no energy here, so no rise to them is counted.", "°C": [200, 300, 400], "forward": {"rev-vdW-DF2_zero_point_change_to_the_top_eV": -0.21, "rev-vdW-DF2_prefactor_over_the_top_at_300_°C_per_s": "1.4e+13", "log10_rate_constant_per_s": {"rev-vdW-DF2": [4.2, 5.8, 7.0], "r²SCAN+rVV10": [3.9, 5.6, 6.8], "optB88-vdW": [3.5, 5.3, 6.5], "RPBE": [2.9, 4.7, 6.1], "range": [1.3, 1.1, 0.9], "range_without_RPBE": [0.7, 0.5, 0.5]}}, "from_the_gas": {"about": "Of an ideal gas that is trapped at every collision, and then either leaves or takes this step, on 15 sites a nm². It assumes a free way to where the path begins, which may be a ready hole in the layer, so the real chance may be orders of magnitude lower.", "collisions_per_site_and_s_at_10_Pa": [4400.0, 4000.0, 3700.0], "log10_chance_per_collision_if_the_way_in_is_free": {"rev-vdW-DF2": [0.0, 0.0, 0.0], "r²SCAN+rVV10": [0.0, 0.0, 0.0], "optB88-vdW": [0.0, 0.0, 0.0], "RPBE": [-32.0, -27.9, -25.0], "range": [32.0, 27.9, 25.0], "range_without_RPBE": [0.0, 0.0, 0.0]}}}, "in_rev-vdW-DF2": {"apart": {"Ni(iPr-amd)2*": "Ni to 1 Al and 2 Ni; N to 1 Al (×2)"}, "along_the_path": {"before": {"eV_against_the_top_on_the_structures_mesh": -1.01, "parting_C41–H43_Å": 1.1, "bonded": "Ni to 2 Al and 2 Ni; N to 1 Al (×3)"}, "top": {"eV_against_the_top_on_the_structures_mesh": 0.0, "parting_C41–H43_Å": 1.58, "bonded": "Ni to 2 Al and 2 Ni; N to 1 Al (×3); C to 1 Ni; H to 1 Ni"}, "after": {"eV_against_the_top_on_the_structures_mesh": -0.63, "parting_C41–H43_Å": 2.49, "bonded": "Ni to 2 Al and 2 Ni; N to 1 Al (×3); C to 1 Ni; H to 1 Al and 2 Ni"}}, "at_the_top": {"bonds_to_the_slab_Å": {"Ni1–Ni(s)": [2.6, 2.6], "Ni1–Al(s)": [2.61, 2.72], "N7–Al(s)": [1.99], "N18–Al(s)": [2.0], "N34–Al(s)": [2.01], "C41–Ni(s)": [2.15], "H43–Ni(s)": [1.53]}, "own_bonds_Å": {"C2–C6": 1.51, "C6–N7": 1.33, "N7–C8": 1.48, "C8–C10": 1.53, "C8–C14": 1.53, "Ni1–N18": 1.97, "C6–N18": 1.41, "N18–C19": 1.51, "C19–C21": 1.52, "C19–C25": 1.53, "C29–C33": 1.5, "Ni1–N34": 2.0, "C33–N34": 1.42, "N34–C35": 1.5, "C35–C37": 1.53, "C35–C41": 1.53, "Ni1–N45": 2.23, "C33–N45": 1.29, "N45–C46": 1.47, "C46–C48": 1.53, "C46–C52": 1.53}, "bader_charge_e": -1.59, "bader_charges_e": {"Ni1": 0.38, "C2": 0.01, "C6": 0.87, "N7": -1.3, "C8": 0.33, "C10": 0.01, "C14": 0.02, "N18": -1.27, "C19": 0.29, "C21": 0.02, "C25": 0.01, "C29": -0.01, "C33": 0.98, "N34": -1.26, "C35": 0.32, "C37": 0.02, "C41": -0.17, "N45": -1.13, "C46": 0.35, "C48": 0.03, "C52": 0.01}, "work_function_eV": {"the_layer_alone": 4.51, "with_it": 3.3}, "wavenumbers_cm-1": "1055i 39 55 58 66 73 76 86 95 102 114 120 127 140 152 153 160 162 171 174 181 185 197 202 214 220 226 230 237 239 242 268 276 279 290 317 321 335 340 363 367 386 400 415 423 431 459 497 504 549 557 563 595 599 679 687 721 764 768 780 787 855 863 892 893 897 904 913 926 928 935 944 964 969 989 993 1000 1000 1044 1083 1099 1107 1108 1111 1115 1123 1132 1145 1150 1151 1155 1219 1225 1284 1285 1294 1302 1316 1327 1334 1337 1339 1343 1344 1346 1349 1359 1362 1364 1368 1397 1404 1409 1421 1424 1426 1427 1430 1433 1435 1438 1440 1442 1447 1448 1449 1451 1453 1459 1468 1609 1759 2644 2821 2832 2893 2924 2926 2926 2930 2942 2943 2946 2947 2950 2980 2986 2987 2994 3002 3003 3006 3006 3009 3010 3010 3012 3020 3021 3023 3024 3030 3031 3070 3080", "to_the_nearest_spectators_Å": ["H24–H(l) 2.16", "H42–H(l) 2.38", "H42–H(l) 2.40"], "structure_Å": "Ni1 0.00 0.00 1.80; C2 0.38 1.80 4.20; H3 -0.11 0.84 4.36; H4 1.42 1.73 4.55; H5 -0.12 2.56 4.82; C6 0.33 2.15 2.73; N7 1.24 2.93 2.14; C8 2.39 3.53 2.87; H9 2.84 4.19 2.10; C10 3.50 2.55 3.25; H11 3.24 1.87 4.08; H12 3.78 1.95 2.38; H13 4.39 3.12 3.57; C14 1.98 4.47 4.01; H15 1.70 3.94 4.93; H16 1.13 5.10 3.70; H17 2.82 5.13 4.25; N18 -0.82 1.78 2.02; C19 -2.14 2.16 2.65; H20 -2.82 2.21 1.76; C21 -2.78 1.14 3.57; H22 -2.18 0.91 4.46; H23 -2.96 0.21 3.02; H24 -3.75 1.53 3.92; C25 -2.11 3.58 3.20; H26 -1.64 3.65 4.19; H27 -3.15 3.94 3.30; H28 -1.59 4.26 2.50; C29 0.71 -3.69 3.27; H30 0.29 -3.98 4.24; H31 0.32 -4.38 2.49; H32 1.79 -3.85 3.29; C33 0.36 -2.28 2.88; N34 1.23 -1.55 2.03; C35 2.64 -1.40 2.53; H36 2.96 -0.43 2.10; C37 2.73 -1.24 4.05; H38 2.01 -0.50 4.41; H39 3.74 -0.90 4.32; H40 2.55 -2.19 4.58; C41 3.60 -2.46 2.00; H42 4.63 -2.10 2.07; H43 2.81 -3.30 0.92; H44 3.57 -3.39 2.60; N45 -0.71 -1.62 3.16; C46 -1.82 -2.14 3.96; H47 -2.64 -1.42 3.80; C48 -1.48 -2.07 5.46; H49 -1.13 -1.06 5.73; H50 -2.37 -2.30 6.06; H51 -0.69 -2.78 5.73; C52 -2.39 -3.50 3.54; H53 -1.76 -4.35 3.82; H54 -3.37 -3.64 4.03; H55 -2.56 -3.51 2.46; Al(s) 1.17 -1.71 0.04; Al(s) -1.04 1.62 0.04; Ni(s) 1.25 0.73 -0.37; Ni(s) -1.13 -0.88 -0.37; Al(s) 1.25 3.24 0.17; Ni(s) 3.62 -2.56 -0.15; H(l) -5.04 2.40 2.42; H(l) 6.46 -0.63 1.72; H(l) 6.82 -3.06 2.30"}}, "notes": ["Ni(iPr-amd)2* is bound differently on the clean face (Ni to 2 Al and 2 Ni; N to 1 Al (×2)), so the two faces' values are of unlike states.", "The two faces' tops are bound in unlike ways, so their difference includes a change of path.", "In RPBE the reactant lies above the free molecule at this structure, so barriers and rates from that state mean little there."], "doubts": ["The barrier to getting through the layer from the gas has no estimate here, and may be what limits this step."], "run_times": ["a search for a fragment's layers with the learned potential PET-MAD (208 atoms): 7,229 s on 16 vCPUs (AMD EPYC).", "anneals by molecular dynamics, and relaxations with a learned potential, and not DFT (128 atoms): 159 s on one shared H100.", "relaxations with a learned potential, and not DFT (128 atoms): 1 s on one shared H100.", "rev-vdW-DF2 relaxation of a slab in our DFT code, 4 runs (128 atoms): 137 to 263 s each on 16 vCPUs (AMD EPYC, Intel Xeon).", "rev-vdW-DF2 single point on a slab in our DFT code, with a search for lower electronic states, 4 runs (128 to 183 atoms): 202 to 768 s each on 16 vCPUs (AMD EPYC, Intel Xeon).", "a search for a fragment's poses with the learned potential PET-MAD (167 atoms): 935 s on 16 vCPUs (AMD EPYC).", "a search for a step's saddles with the learned potential PET-MAD, 4 runs (167 to 183 atoms): 724 to 3,347 s each on 16 vCPUs (AMD EPYC, Intel Xeon).", "a search for a fragment's poses among spectators with the learned potential PET-MAD (183 atoms): 959 s on 16 vCPUs (AMD EPYC).", "rev-vdW-DF2 search for a saddle and its ends in our DFT code, with the learned potential PET-MAD choosing the steps, 2 runs (183 atoms): 2,299 to 13,304 s each on 16 vCPUs (Intel Xeon).", "r²SCAN+rVV10 single point on a slab in our DFT code, with a search for lower electronic states, 2 runs (128 to 183 atoms): 273 to 276 s each on 16 vCPUs (AMD EPYC).", "optB88-vdW single point on a slab in our DFT code, with a search for lower electronic states, 2 runs (128 to 183 atoms): 135 to 210 s each on 16 vCPUs (AMD EPYC, Intel Xeon).", "RPBE single point on a slab in our DFT code, with a search for lower electronic states, 2 runs (128 to 183 atoms): 206 to 232 s each on 16 vCPUs (Intel Xeon).", "rev-vdW-DF2 force constants of an adsorbate by finite differences in our DFT code, 10 runs (183 atoms): 865 to 3,234 s each on 16 vCPUs (AMD EPYC, Intel Xeon)."]}